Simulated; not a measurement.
{"formula": "Ni7Zn2Ga3", "space_group": "Fmmm", "property": "plasma frequency and Fermi velocity", "method": {"name": "r²SCAN", "program": "The DFT code and BoltzTraP2 26.3.1", "known_error": "In our tests on 28 metals, its plasma frequencies missed the measured ones by 13% in the median and were mostly too high, most of all in the magnets Fe and FeSn, at 1.7 and 2.6 times the measured."}, "notes": ["BoltzTraP2 interpolated the bands from 660 irreducible k-points. The sums over the Fermi surface are at 300 K, without spin–orbit coupling. The plasma frequency is Drude's, unscreened. All electrons are taken to have one mean free path λ, which isn't calculated. Correlations that make electrons heavier are left out."], "structure": {"cell": {"a": 5.294, "b": 6.564, "c": 15.89}, "sites": [["Ni", "4a", 0, 0, 0], ["Ni", "8f", 0.25, 0.25, 0.25], ["Ni", "16j", 0.25, 0.25, 0.0821], ["Zn", "8i", 0, 0, 0.3325], ["Ga", "4b", 0, 0, 0.5], ["Ga", "8i", 0, 0, 0.1613]], "relaxed_in": "r²SCAN", "starting_structure": "a calculated one from the Alexandria database"}, "values": {"plasma_frequency_eV": 4.84, "rms_fermi_velocity_1e5_m_per_s": 5.12, "resistivity_times_mean_free_path_1e-16_ohm_m2": 11.4, "lowest_plasma_frequency_eV": 3.66, "highest_plasma_frequency_eV": 6.24, "resistivity_times_mean_free_path_along_best_axis_1e-16_ohm_m2": 7.38, "resistivity_times_mean_free_path_along_worst_axis_1e-16_ohm_m2": 19.2}, "ground_state": {"method": "r²SCAN", "program": "dft", "energy_above_hull_meV_per_atom": 17, "magnetic_order": "none"}, "notes_on_the_results": {"notes": ["The plasma frequency is 6.24 eV along b, 4.23 along a and 3.66 along c, with a root mean square of 4.84. On their own k-mesh, these sums have 0.39 states per eV and atom at the Fermi level.", "The resistivity times λ is 7.38 × 10⁻¹⁶ Ω m² along b, 13.2 along a and 19.2 along c, with a harmonic mean of 11.4."]}, "run_times": {"this_property": ["r²SCAN single point with band energies, 5 runs (12 atoms, 320 k-points): from 14 s (bands at 104 k-points) to 26 s (bands at 320 k-points) on 16 vCPUs (AMD EPYC), summing to 1.8 min.", "BoltzTraP2, band interpolation and Boltzmann transport, 3 runs (12 atoms, 10 bands): from 4 s (104 irreducible k-points) to 8 s (660 irreducible k-points) on 4 vCPUs (AMD EPYC), summing to 19 s.", "Together these used 30 vCPU-minutes."]}}